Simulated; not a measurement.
{"formula": "Y4N2Te2Se", "space_group": "C2/m", "property": "infrared spectrum", "method": {"name": "r²SCAN, from the harmonic vibrations at Γ and the Born charges", "program": "dft", "known_error": "In our tests of r²SCAN on 200 measured infrared and Raman lines of 41 crystals, half of the frequencies were within 1.6% and nine in ten within 7%, soft ones worst, but no intensity was compared with a measurement."}, "notes": ["By symmetry, the optical modes are 8Ag + 4Bg, seen in Raman spectra alone; and 4Au + 8Bu, seen in infrared spectra alone.", "Only a few kinds of bond are examined in naming a mode's motion, so it may also stretch others.", "The lines are at their harmonic, transverse frequencies. Stability away from Γ wasn't calculated. Intensities are areas, averaged over directions and for a mole of the formula as it's written. A relative one has the largest as 100, and is null where symmetry forbids the line. Brackets give the direction of the field that is absorbed. Only the main shares of the kinetic energy are given.", "The values leave out spin–orbit coupling."], "caution": "The crystal's structure or ground state is in some doubt; see the notes after the results.", "values": {"infrared_active_lines": 12, "strongest_line_cm-1": 567, "its_intensity_km_per_mol": 3231, "total_intensity_km_per_mol": 8831, "highest_polar_longitudinal_frequency_cm-1": 652, "lines": [{"frequency_cm-1": 50, "symmetry": "Bu (⊥ b)", "relative_intensity": 6, "raman_active": false, "kinetic_energy": "Te 60%, Y 34%"}, {"frequency_cm-1": 51, "symmetry": "Bg", "relative_intensity": null, "raman_active": true, "kinetic_energy": "Te 95%"}, {"frequency_cm-1": 66, "symmetry": "Au (∥ b)", "relative_intensity": 8, "raman_active": false, "kinetic_energy": "Te 59%, Y 36%"}, {"frequency_cm-1": 82, "symmetry": "Ag", "relative_intensity": null, "raman_active": true, "kinetic_energy": "Te 92%"}, {"frequency_cm-1": 94, "symmetry": "Ag", "relative_intensity": null, "raman_active": true, "kinetic_energy": "Te 59%, Y 39%"}, {"frequency_cm-1": 97, "symmetry": "Bu (⊥ b)", "relative_intensity": 5, "raman_active": false, "kinetic_energy": "Se 57%, Y 34%"}, {"frequency_cm-1": 109, "symmetry": "Au (∥ b)", "relative_intensity": 0, "raman_active": false, "kinetic_energy": "Y 74%, Se 20%"}, {"frequency_cm-1": 121, "symmetry": "Bg", "relative_intensity": null, "raman_active": true, "kinetic_energy": "Y 95%"}, {"frequency_cm-1": 122, "symmetry": "Bu (⊥ b)", "relative_intensity": 4, "raman_active": false, "kinetic_energy": "Y 49%, Se 34%, Te 16%"}, {"frequency_cm-1": 125, "symmetry": "Ag", "relative_intensity": null, "raman_active": true, "kinetic_energy": "Y 66%, Te 32%"}, {"frequency_cm-1": 137, "symmetry": "Bu (⊥ b)", "relative_intensity": 5, "raman_active": false, "kinetic_energy": "Te 46%, Y 40%"}, {"frequency_cm-1": 149, "symmetry": "Ag", "relative_intensity": null, "raman_active": true, "kinetic_energy": "Y 85%"}, {"frequency_cm-1": 153, "symmetry": "Bg", "relative_intensity": null, "raman_active": true, "kinetic_energy": "Y 99%"}, {"frequency_cm-1": 175, "symmetry": "Au (∥ b)", "relative_intensity": 12, "raman_active": false, "kinetic_energy": "Se 67%, Y 33%"}, {"frequency_cm-1": 182, "symmetry": "Bu (⊥ b)", "relative_intensity": 13, "raman_active": false, "kinetic_energy": "Se 62%, Y 36%"}, {"frequency_cm-1": 206, "symmetry": "Ag", "relative_intensity": null, "raman_active": true, "kinetic_energy": "Y 96%"}, {"frequency_cm-1": 228, "symmetry": "Bu (⊥ b)", "relative_intensity": 2, "raman_active": false, "kinetic_energy": "Y 94%"}, {"frequency_cm-1": 231, "symmetry": "Ag", "relative_intensity": null, "raman_active": true, "kinetic_energy": "Y 98%"}, {"frequency_cm-1": 387, "symmetry": "Au (∥ b)", "relative_intensity": 71, "raman_active": false, "kinetic_energy": "N 92%", "motion": "stretches Y–N"}, {"frequency_cm-1": 419, "symmetry": "Ag", "relative_intensity": null, "raman_active": true, "kinetic_energy": "N 97%", "motion": "stretches Y–N"}, {"frequency_cm-1": 446, "symmetry": "Bg", "relative_intensity": null, "raman_active": true, "kinetic_energy": "N 99%", "motion": "stretches Y–N"}, {"frequency_cm-1": 459, "symmetry": "Bu (⊥ b)", "relative_intensity": 49, "raman_active": false, "kinetic_energy": "N 91%", "motion": "stretches Y–N"}, {"frequency_cm-1": 567, "symmetry": "Bu (⊥ b)", "relative_intensity": 100, "raman_active": false, "kinetic_energy": "N 93%", "motion": "stretches Y–N"}, {"frequency_cm-1": 641, "symmetry": "Ag", "relative_intensity": null, "raman_active": true, "kinetic_energy": "N 95%", "motion": "stretches Y–N"}]}, "structure": {"cell": {"a": 15.64, "b": 4.013, "c": 7.263, "beta": 106.5}, "sites": [["Y", "4i", 0.2104, 0, 0.1482], ["Y", "4i", 0.446, 0, 0.2262], ["N", "4i", 0.3233, 0, 0.0119], ["Te", "4i", 0.1344, 0, 0.5374], ["Se", "2a", 0, 0, 0]], "relaxed_in": "r²SCAN", "starting_structure": "a calculated one from the Alexandria database"}, "ground_state": {"method": "r²SCAN", "program": "dft", "energy_above_hull_meV_per_atom": 48, "magnetic_order": "none"}, "notes_on_the_results": {"notes": ["The Born charges, as means over directions and each element's atoms, are 3.94 for Y, −3.76 for N, −2.73 for Te and −2.79 for Se. A line's dipole needn't follow from the mean Born charges, since their principal values run from −4.64 to −2.95 for N and from −3.56 to −1.86 for Se.", "The remaining notes are on the crystal's structure and ground state.", "Without spin–orbit coupling, a narrow gap in r²SCAN of a compound of Sb, Te, Hg or Tl can be too wide as well as too narrow."]}, "run_times": {"this_property": ["r²SCAN DFPT Γ-point phonons, permittivity and Born charges with their ground state (9 atoms, 200 k-points, further k-points of its own for the field's response): 74 s on 16 vCPUs (AMD EPYC)."]}}